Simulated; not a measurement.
{"formula": "Rb2KNpO5", "space_group": "Immm", "property": "effective masses", "method": {"name": "r²SCAN without spin–orbit coupling or phonons, as the bare bands' conductivity masses, averaged over each edge's carriers at 300 K", "program": "The DFT code and BoltzTraP2 26.3.1"}, "notes": ["A carrier's mass is the harmonic mean over directions.", "The distance to the next band is the least at one k-point, among the states within 0.1 eV of the edge.", "A density-of-states mass gives the effective density of states at 300 K, and can lie under the conductivity mass where a band isn't parabolic.", "Values are capped at 50 mₑ. A heavier mass is only rough, and the interpolation's noise can make it far too light.", "In reality an actinide's 5f bands are much changed by spin–orbit coupling and by correlation, which are left out, so the figures for any edge that is made of them are only a rough guide.", "Coordinates of k are in the reciprocal axes of the conventional cell.", "The remaining notes are on the crystal's structure and ground state.", "Where empty 5f levels set the gap, that in r²SCAN can be far narrower than a hybrid functional's, and we haven't tested it against measurement.", "With spin–orbit coupling a gap in r²SCAN is usually too narrow, so it needn't be nearer the real one than the gap without."], "caution": "Some of these results are doubtful; see the notes after them.", "structure": {"cell": {"a": 4.324, "b": 6.222, "c": 13.013}, "sites": [["Rb", "4i", 0, 0, 0.276], ["K", "2b", 0, 0.5, 0.5], ["Np", "2d", 0.5, 0, 0.5], ["O", "2c", 0.5, 0.5, 0], ["O", "8l", 0, 0.2803, 0.1066]], "relaxed_in": "r²SCAN", "starting_structure": "a calculated one from the Alexandria database"}, "values": {"electron_mass_mₑ": "over 50", "electron_masses_by_direction_mₑ": {"along a": "over 50", "along b": "over 50", "along c": "over 50"}, "electron_density_of_states_mass_mₑ": 39, "effective_density_of_conduction_states_at_300_K_per_cm3": 6.2e+21, "conduction_bottom_at": "zone-boundary point k = (0.5, 0, 0.5)", "distance_to_the_next_conduction_band_eV": 0.63, "hole_mass_mₑ": 3.7, "hole_masses_by_direction_mₑ": {"along b": 3.0, "along a": 3.9, "along c": 4.8}, "hole_density_of_states_mass_mₑ": 5.8, "effective_density_of_valence_states_at_300_K_per_cm3": 3.5e+20, "valence_top_at": "near k = (0, 0.33, 1)", "distance_to_the_next_valence_band_eV": 0.09}, "ground_state": {"method": "r²SCAN", "program": "dft", "energy_above_hull_meV_per_atom": 14, "magnetic_order": "none"}, "notes_on_the_results": {"notes": ["Electrons, whose edge lies at the zone-boundary point k = (0.5, 0, 0.5): 200 mₑ along a, 400 along b and 14000 along c, with a harmonic mean of 400. Their density-of-states mass, with all bands and valleys, is 39.5 mₑ. At the edge's own wavevector, the next band lies 0.67 eV higher. Among the states within 0.1 eV of the edge, that vertical distance falls to about 0.63 eV.", "The gap of these bands, 1.31 eV, is well under HSE06's with spin–orbit coupling, 2.60, so their edges may be other states than the real ones, or have other shapes."], "on_the_method": {"known_error": "We have no test on bands as narrow as its electrons' and holes', whose masses depend strongly on the functional, and whose real carriers often hop as small polarons."}}, "run_times": {"this_property": ["r²SCAN single point with band energies, 3 runs (9 atoms, 48 k-points): from 4 s (bands at 4 k-points) to 17 s (bands at 65 k-points) on 4 vCPUs, summing to 25 s.", "r²SCAN single point with band energies, 3 runs (9 atoms, 48 k-points): from 10 s (bands at 225 k-points) to 15 s (bands at 320 k-points) on 16 vCPUs (Intel Xeon), summing to 35 s.", "BoltzTraP2, band interpolation and Boltzmann transport (9 atoms, 4 bands, 254 irreducible k-points): 5 s on 4 vCPUs (AMD EPYC).", "Together these used 11 vCPU-minutes."]}}